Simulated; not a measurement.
{"formula": "SrCuCrS3", "space_group": "P2_1/m", "property": "refractive index and optical absorption", "method": {"name": "r²SCAN by independent particles, moved to HSE06's gap, without excitons, local fields, phonons or spin–orbit coupling", "program": "dft", "known_error": "We have no test on magnets, and in our tests on 54 other crystals with direct gaps over 1.2 eV, it missed the refractive index measured below the gap by 3% on average."}, "notes": ["HSE06 can open a false gap in a magnetic chalcogenide, pnictide or intermetallic compound of V, Cr, Fe, Co or Ni that is really a metal, or make a real gap far too wide: in one of our tests three times the measured one.", "The onsets share the error of HSE06's gap. In our tests on 44 magnetic insulators of 3d metals, HSE06 missed the measured gap, mostly an edge of absorption, by 0.7 eV on average, and was usually too wide.", "The remaining notes are on the crystal's structure and ground state.", "r²SCAN can choose the wrong magnetic order, or give one to a crystal that really has none."], "caution": "Some of these results are doubtful; see the notes after them.", "structure": {"cell": {"a": 7.565, "b": 3.744, "c": 8.47, "beta": 106.69}, "sites": [["Sr", "2e", 0.2105, 0.25, 0.2556], ["Cu", "2e", 0.0836, 0.25, 0.5918], ["Cr", "2e", 0.6707, 0.25, 0.1521], ["S", "2e", 0.1198, 0.25, 0.8688], ["S", "2e", 0.5433, 0.25, 0.8571], ["S", "2e", 0.7544, 0.25, 0.4562]], "relaxed_in": "r²SCAN", "starting_structure": "a calculated one from the Open Quantum Materials Database"}, "values": {"refractive_index_at_long_wavelengths": 2.7, "electronic_permittivity": 7.29, "refractive_index_at_589_nm": 3.09, "refractive_index_at_589_nm_by_polarisation": {"at 23° from a": 2.86, "along b": 3.07, "at 40° from c": 3.31}, "birefringence_at_long_wavelengths": 0.236, "birefringence_at_589_nm": 0.449, "abbe_number": null, "onset_of_direct_absorption_at_1_per_μm_eV": 1.64, "onset_above_band_gap_eV": 0.16, "onset_of_direct_absorption_at_10_per_μm_eV": 2.53, "direct_absorption_at_589_nm_per_μm": 3.5, "efficiency_of_an_ideal_solar_cell_0.5_μm_thick_by_direct_absorption_percent": 24.6}, "ground_state": {"method": "r²SCAN", "program": "dft", "energy_above_hull_meV_per_atom": 31, "magnetic_order": "antiferromagnetic"}, "notes_on_the_results": {"notes": ["Every transition is moved up by 0.76 eV, which makes the least direct gap 1.48 eV, as in HSE06. That is also its band gap.", "The transition across r²SCAN's least direct gap is forbidden or nearly so: its Kane energy 2|p|²/m is under 0.01 eV. The first transition at that point whose mean Kane energy is 1 eV or more lies 1.87 eV higher.", "Some polarisation reaches 1 per μm at 1.59 eV, and at 2.05 eV all of them do, a spread of 0.46 eV. The first polarisation lies along b and the last at 35° from a, 90° apart.", "Up to 8 eV, the mean ε₂, smoothed by 0.1 eV, has peaks of 6.9 at 3.3 eV, 6.1 at 3.9 eV, 6.9 at 5.6 eV and 6.9 at 6.4 eV.", "Light of 589 nm lies above the direct gap, so the index there is the real part of a complex one, which we haven't tested and which can change fast with the wavelength. The mean index rises by 0.2896 from 656 to 486 nm, for an Abbe number of 7.2, which doesn't count, since the crystal absorbs at or near those wavelengths.", "Sunlight (AM1.5G) offers 29.7 mA/cm² above the band gap of 1.48 eV, of which a film 500 nm thick on a mirror, with no reflection at its front, absorbs 22.8. With only the radiative loss of a perfect absorber with that gap, a film's efficiency would be 24.6%. That is as uncertain as the absorption near the edge.", "The shift exceeds the gap that it corrects, so the strength of the absorption near the edge is uncertain. Where that absorption is strong, the index is uncertain too, even at long wavelengths. In a magnet one shift for all transitions is crude, and those within an ion's own shell, which colour many such crystals, are missing.", "The remaining notes are on the crystal's structure and ground state.", "Without a U, the gap in r²SCAN of a compound with moments on an open d shell can be several times too narrow."]}, "run_times": {"this_property": ["HSE06 single point with band energies (24 atoms, 18 k-points, bands at 7 k-points, spin-polarised): 76 s on 16 vCPUs (AMD EPYC).", "r²SCAN single point with independent-particle optics (24 atoms, 84 k-points, 252 bands, k·p interpolation between the k-points, spin-polarised): 1.8 min on 16 vCPUs (AMD EPYC).", "r²SCAN single point with independent-particle optics (24 atoms, 84 k-points, 1 k-point for the optics, 74 empty bands, spin-polarised): 54 s on 16 vCPUs (AMD EPYC).", "Together these used 63 vCPU-minutes."]}}